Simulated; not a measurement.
{"formula": "Sc3SiS2", "space_group": "Immm", "property": "phonon-limited electrical resistivity", "method": {"name": "Harmonic phonons and their coupling to the electrons by linear response in r²SCAN, without spin–orbit coupling, and then the Boltzmann equation, whose result our own script scales to the converged plasma energy", "program": "dft", "known_error": "In our tests it gave 0.35 to 1.6 times the measured resistivities of 37 compounds, and typically 0.85 times."}, "notes": ["The mesh of phonons stands for a supercell 11 Å wide. The electrons' smearing of 0.4 eV, with which the phonons were calculated, can hide a weak charge-density wave. For the sums over the Fermi surface, the phonons and their coupling were interpolated onto a much denser mesh.", "The resistivity that is given without an axis is the inverse of the conductivity's mean over directions, the mean free path is a mean too, and the plasma energy a root mean square.", "In our tests on 20 superconductors, λ in r²SCAN was typically 1.5 times the value inferred from experiment."], "caution": "Some of these results are doubtful; see the notes after them.", "structure": {"cell": {"a": 3.742, "b": 5.302, "c": 11.309}, "sites": [["Sc", "2a", 0, 0, 0], ["Sc", "4i", 0, 0, 0.335], ["Si", "2d", 0.5, 0, 0.5], ["S", "4j", 0.5, 0, 0.1672]], "relaxed_in": "r²SCAN", "starting_structure": "a calculated one, made by putting other elements into a structure from the Materials Project or the Crystallography Open Database and relaxing it with the learned potential PET-OMat"}, "values": {"resistivity_300K_microohm_cm": 17, "resistivity_by_axis_300K_microohm_cm": {"a": 18, "b": 16, "c": 18}, "resistivity_rise_300K_percent_per_K": 0.4, "resistivity_77K_microohm_cm": 1.6, "resistivity_of_8nm_wire_along_best_of_three_axes_300K_microohm_cm": 28, "current_weighted_mean_free_path_300K_nm": 11, "drude_lifetime_300K_fs": 16, "electronic_thermal_conductivity_by_wiedemann_franz_300K_W_per_m_K": 42, "plasma_energy_eV": 4.2, "plasma_energy_by_axis_eV": {"a": 4.0, "b": 4.5, "c": 4.0}, "root_mean_square_fermi_speed_1e6_m_per_s": 0.66, "states_of_both_spins_at_fermi_level_per_eV_per_atom": 0.29, "electron_phonon_coupling_lambda": 0.23, "transport_electron_phonon_coupling": 0.28, "phonon_energy_below_which_half_of_the_transport_coupling_lies_meV": 27, "phonon_energy_below_which_half_of_the_resistivity_at_77K_lies_meV": 21}, "ground_state": {"method": "r²SCAN", "program": "dft", "energy_above_hull_meV_per_atom": 10, "magnetic_order": "none"}, "notes_on_the_results": {"notes": ["In μΩ cm, the resistivity is 1207 times the transport coupling, λ_tr, over the square of the plasma energy in eV, times 0.90 for how fully 300 K excites the phonons, and times 0.98 for the rest: the current favours the states that scatter least, and the bands change within kT of the Fermi level. The rise with temperature and the value at 77 K are by Ziman's formula, which at 77 K lay 10 to 80% above the full Boltzmann equation in our tests.", "The wire is a square one along b, the best of three directions at right angles, whose walls scatter every electron diffusely. Wires in other directions may differ: in our two tests on cubic metals, they gave up to 7% more in NiAl, and about twice as much in ReO₃.", "The mean free path isn't scaled to the converged plasma energy, and its convergence with the mesh for the Fermi surface wasn't checked. With an eighth of the points on the mesh for the Fermi surface, the resistivity comes out within 1%, and the wire's differs by 1%. The full mesh's density of states is within 3% of the converged one. The phonons' own mesh wasn't refined. The phonons were calculated directly at none of the wavevectors that would double the primitive cell, so an instability there could be missed."]}, "run_times": {"this_property": ["r²SCAN single point, 2 runs (6 atoms): 3 s (72 k-points) and 8 s (960 k-points) on 4 vCPUs.", "r²SCAN relaxation (6 atoms, 320 k-points, 3 steps): 7 s on 4 vCPUs (AMD EPYC 9R45).", "r²SCAN DFPT electron–phonon coupling with its ground state, Boltzmann resistivity and Eliashberg equations (6 atoms, 243 k-points, 9-point q-mesh, 4,608-point fine k- and q-mesh): 69 min on 16 vCPUs (AMD EPYC).", "Together these used 19 vCPU-hours."]}}